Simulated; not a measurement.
{"formula": "Zr2CoAs", "space_group": "P2_1/m", "property": "magnetic moments under pressure", "method": {"name": "r²SCAN, from cells of slightly less and more volume with the shape and atoms relaxed, at 0 K", "program": "dft", "known_error": "In our tests of r²SCAN on three strongly magnetic metals, the net moment's fall with pressure was within 12% of the measured one in two of them, but three times too small in YFe₂, and in 29 crystals whose d ln m/d ln V was 1 or more, another meta-GGA found no magnetic order in half, and typically differed by a factor of two in the rest."}, "notes": ["The remaining notes are on the crystal's structure and ground state.", "r²SCAN puts the magnetic metals Cr, Fe and Co too low in energy beside many of their compounds, so one that has been made can seem unstable, most of all where that element is among its competing phases.", "r²SCAN can give a metal moments that are too large, or that the real one lacks, and can choose the wrong order."], "structure": {"cell": {"a": 5.346, "b": 3.709, "c": 7.59, "beta": 109.58}, "sites": [["Zr", "2e", 0.1948, 0.25, 0.415], ["Zr", "2e", 0.7332, 0.25, 0.9397], ["Co", "2e", 0.1271, 0.25, 0.7906], ["As", "2e", 0.6313, 0.25, 0.2902]], "relaxed_in": "r²SCAN", "starting_structure": "a calculated one, made by putting other elements into a structure from the Materials Project or the Crystallography Open Database and relaxing it with the learned potential PET-OMat"}, "values": {"log_moment_slope_with_log_volume": 3.63, "hydrostatic_bulk_modulus_GPa": 136}, "ground_state": {"method": "r²SCAN", "program": "dft", "energy_above_hull_meV_per_atom": 22, "magnetic_order": "antiferromagnetic"}, "notes_on_the_results": {"notes": ["With 2% less and more volume (steps of 0.02 in ln V), and the shape and atoms relaxed, in the same magnetic order, the pressure changes by +2.84 and −2.61 GPa, which is a bulk modulus of 136 GPa. Each 1% of volume changes a by 0.29%, b by 0.30% and c by 0.36%, and the angles too.", "The integral of the spin density's size, which is 0.40 μB per atom, changes by −7.67% when squeezed and by +6.85% when stretched, so d ln m/d ln V is 3.63."]}, "run_times": {"this_property": ["r²SCAN relaxation in a fixed cell, 9 runs (16 atoms, 336 k-points, spin-polarised): from 95 s (2 steps) to 2.2 min (4 steps) on 16 vCPUs (AMD EPYC), summing to 17 min."]}}